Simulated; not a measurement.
{"fragment": "CO", "formula": "CO", "covered_by": "Al(CH3)*, 4 in the cell, or 4.3 a nm²", "face": "NiAl(110)", "about": "Part of a network of reactions for the thermal atomic layer deposition of NiAl on itself. The slab was cut from the crystal at rev-vdW-DF2's lattice (a = 2.881 Å), and is 6.2 Å thick, with its lowest 50% of atoms held and Al and Ni outermost. In rev-vdW-DF2 it had the lowest surface energy of 8 endings of 5 low-index faces that aren't polar, each in its smallest cell, at chemical potentials midway between those of the film's equilibria with its two neighbouring solids. In rev-vdW-DF2's tests of this slab with Cl, CO and an adatom, a finer k-mesh than the energies' moved an energy of adsorption by up to 0.02 eV (1.2%), a wider cell (where the site was the same) by 0.01 eV (1.1%), and more held layers by 0.04 eV (2.9%), where the percentages are of those energies' mean size.", "method": "Plane-wave PAW DFT in our DFT code. rev-vdW-DF2 made the structures and vibrations, from starts that learned potentials proposed, and r²SCAN+rVV10, optB88-vdW and RPBE are single points on those structures. optB88-vdW is close kin to rev-vdW-DF2, so their agreement shows little. RPBE has no dispersion, so it binds large fragments too weakly, to the slab and to each other. A star marks what is adsorbed. Energies are electronic, with no zero-point energy unless they say so. PET-MAD ran with D3 dispersion. The slab is Al32Ni32, with its lowest 32 atoms held, in a cell of 0.94 nm² by 22.5 Å, with a dipole correction. Its k-mesh is 2×2 shifted for structures and 3×3 for energies, which are extrapolated from a Gaussian smearing of 0.2 eV. Each energy had a search for lower electronic states. rev-vdW-DF2's also tested for a magnet, and the other methods have spin only where it found one. In a bond or a structure the slab's atoms are marked (s) and the layer's (l), and z is from the slab's highest atom under the layer alone. Atoms count as bonded within 1.22 times the sum of their covalent radii plus 0.1 Å, and hollows of different stacking aren't told apart. Wavenumbers are with the slab held still, so by the reduced mass the stretch of a bond to one of its atoms is too low, by up to about half where that atom is much the lighter. The layer is held still too, so the stretch of a heavy atom's bond to one of its light atoms can be several times too low. The layer's copies are spectators, and whatever the equation names is added to them. Every structure has that same count, which stay whole on the slab but are arranged anew, and its energy is taken against the layer alone, as its own search arranged it, which needn't be the lowest way. What is added can squeeze the spectators into the rest of a small cell, which can cost more than on a wide face at this coverage. Only a metal atom that is added, bare or in a complex, may bond to spectators, and not if one of its ligands is their like. Any other bond to one counts as another species, and so as another step. Whether such a layer would form, or last at a process's temperature, isn't tested here.", "the_layer_alone_in_rev-vdW-DF2": {"copies_by_their_bonds": {"Al to 2 Al and 2 Ni": 4}}, "known_errors": ["Against 9 binding energies of H, O and small molecules on Ru, Rh and Ir, derived from measurements, the mean absolute error was 0.33 eV (29% of the mean size) in rev-vdW-DF2, 0.49 (43%) in r²SCAN+rVV10, 0.33 (29%) in optB88-vdW and 0.29 (25%) in RPBE. In rev-vdW-DF2, all of them were too strong. RPBE's error is mostly that of NH₃ and two alkanes, which it binds too weakly or not at all. In rev-vdW-DF2, 7 differences between them of over 0.2 eV (0.61 on average) were 25% off, and 100% had the right sign. So rev-vdW-DF2 missed our pass mark (0.2 eV and 25%, with differences under 50% off and 85% right in sign). Trends between faces are barely tested. No measured case had a halogen, a precursor or a large ligand, or was on Mo or a compound.", "That check is of clean faces. Among spectators only two values were checked, water's binding among O on Ru and CO's barrier to burning among O on Rh (with 0.44 of a layer, against the measured 0.5), and the mean absolute error was 0.18 eV (20% of the mean size) in rev-vdW-DF2, 0.33 (37%) in r²SCAN+rVV10, 0.18 (21%) in optB88-vdW and 0.27 (30%) in RPBE. These are too few for a pass.", "A lower arrangement may exist. A fragment that is no step's reactant has seldom had such a start.", "Of 161 random states and tops on covered faces, a search twice as long from another seed found one lower by over 0.1 eV for 29 (18%), by 1.12 eV at most, and only a higher one for 25. It found one for 1 of the 2 that had none.", "In 14 random cases with no spin in the narrower cells, VASP's r²SCAN+rVV10 gave the saddles' heights over their two ends within 0.008 eV of this program's on average (1.0% of their mean size), and 0.04 eV at worst."], "search": "The learned potential PET-MAD relaxed 72 starts, and then 32 changes to the lowest. Another learned potential relaxed the lowest again. DFT relaxed 4 of the proposed structures.", "reaction": "CO(g) → CO*", "its_energy_eV": {"covered": {"rev-vdW-DF2": -1.34, "r²SCAN+rVV10": -1.5, "optB88-vdW": -1.31, "RPBE": -0.89, "range": "0.61 eV, 48% of their mean size (0.19 eV without RPBE)", "signs": "agree"}, "clean": {"rev-vdW-DF2": -1.29, "r²SCAN+rVV10": -1.47, "optB88-vdW": -1.23, "RPBE": -0.92}}, "rise_from_the_clean_face_eV": {"rev-vdW-DF2": -0.06, "r²SCAN+rVV10": -0.04, "optB88-vdW": -0.08, "RPBE": 0.03, "range": "0.11 eV, of values near zero (0.04 eV without RPBE)", "signs": "too near zero to tell"}, "in_rev-vdW-DF2": {"bonded": "C to 1 Ni", "bonded_on_the_clean_face": "C to 1 Ni", "bonds_to_the_slab_Å": {"C1–Ni(s)": [1.76]}, "own_bonds_Å": {"C1–O2": 1.16}, "bader_charge_e": -0.31, "bader_charges_e": {"C1": 0.82, "O2": -1.13}, "work_function_eV": {"the_layer_alone": 4.23, "with_it": 4.32}, "wavenumbers_cm-1": "59 68 379 397 409 1940", "to_the_nearest_spectators_Å": ["C1–Al(l) 4.17", "C1–Al(l) 4.17", "C1–Al(l) 4.40"], "structure_Å": "C1 0.00 0.00 1.74; O2 -0.04 0.03 2.90; Ni(s) 0.05 -0.04 -0.02; Al(l) 2.41 3.40 1.74; Al(l) -2.40 -3.41 1.74; Al(l) -4.28 1.04 1.75"}, "run_times": ["a search for a fragment's layers with the learned potential PET-MAD (119 atoms): 1,716 s on 16 vCPUs (AMD EPYC).", "anneals by molecular dynamics, and relaxations with a learned potential, and not DFT (84 atoms): 123 s on one shared H100.", "relaxations with a learned potential, and not DFT, 2 runs (84 to 86 atoms): 1 s each on one shared H100.", "rev-vdW-DF2 relaxation of a slab in our DFT code, 9 runs (84 to 86 atoms): 98 to 378 s each on 16 vCPUs (AMD EPYC, Intel Xeon).", "rev-vdW-DF2 single point on a slab in our DFT code, with a search for lower electronic states, 4 runs (84 to 86 atoms): 65 to 426 s each on 16 vCPUs (AMD EPYC, Intel Xeon).", "a search for a fragment's poses with the learned potential PET-MAD (66 atoms): 128 s on 16 vCPUs (AMD EPYC).", "a search for a fragment's poses among spectators with the learned potential PET-MAD (86 atoms): 377 s on 16 vCPUs (AMD EPYC).", "r²SCAN+rVV10 single point on a slab in our DFT code, with a search for lower electronic states, 2 runs (84 to 86 atoms): 135 to 165 s each on 16 vCPUs (Intel Xeon).", "optB88-vdW single point on a slab in our DFT code, with a search for lower electronic states, 2 runs (84 to 86 atoms): 26 to 40 s each on 16 vCPUs (AMD EPYC).", "RPBE single point on a slab in our DFT code, with a search for lower electronic states, 2 runs (84 to 86 atoms): 29 to 36 s each on 16 vCPUs (AMD EPYC, Intel Xeon).", "rev-vdW-DF2 force constants of an adsorbate by finite differences in our DFT code (86 atoms): 299 s on 16 vCPUs (Intel Xeon)."]}